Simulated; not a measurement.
{"formula": "Rb2CeAu2Se4", "space_group": "C2/m", "property": "band gap", "method": {"name": "HSE06, without phonons or spin–orbit coupling, but for the values that name the coupling", "program": "dft", "known_error": "In our three tests on gaps that end in an empty f level, HSE06 without spin–orbit coupling lay 0 to 1.1 eV above the measured optical gap."}, "notes": ["The change that spin–orbit coupling makes to the gap is from HSE06 made self-consistent with it.", "Coordinates of k are in the reciprocal axes of the conventional cell.", "The remaining notes are on the crystal's structure and ground state.", "r²SCAN leaves the 4f electron of trivalent Ce at the Fermi level, which can make an insulator a metal. A partly filled 4f shell has several states in r²SCAN, and a calculation can end in one that is up to 0.1 eV per atom above the lowest.", "The ground state's two gaps alone don't show whether spin–orbit coupling has inverted the bands."], "caution": "The crystal's structure or ground state is in some doubt; see the notes after the results.", "values": {"band_gap_eV": 0.93, "gap_type": "indirect", "valence_top_at": "Γ", "conduction_bottom_at": "zone-boundary point k = (0.5, 0.5, 0)", "least_direct_gap_eV": 1.08, "least_direct_gap_at": "zone-boundary point k = (1, 0, 0)", "band_gap_with_spin_orbit_eV": 0.79, "least_direct_gap_with_spin_orbit_eV": 0.97}, "structure": {"cell": {"a": 15.258, "b": 4.228, "c": 8.133, "beta": 109.18}, "sites": [["Rb", "4i", 0.1342, 0, 0.5747], ["Ce", "2a", 0, 0, 0], ["Au", "4i", 0.3258, 0, 0.0104], ["Se", "4i", 0.1952, 0, 0.1955], ["Se", "4i", 0.4891, 0, 0.24]], "relaxed_in": "r²SCAN+rVV10", "starting_structure": "a calculated one from the Alexandria database"}, "ground_state": {"method": "r²SCAN+rVV10", "program": "dft", "energy_above_hull_meV_per_atom": 53, "band_gap_eV": 0.18, "band_gap_with_spin_orbit_eV": 0.08, "magnetic_order": "none"}, "notes_on_the_results": {"notes": ["The remaining notes are on the crystal's structure and ground state.", "Its Ce comes out tetravalent, with no moment, which is doubtful in a compound without N, O, F or Cl: in our tests Ce was trivalent in all 30 such compounds that had a gap and a measured structure, though most of their formulas ask for that. So the real crystal, if it exists, may have moments on Ce, and then a narrower gap or none, whatever the method's usual error."]}, "run_times": {"this_property": ["HSE06 single point with band energies, 3 runs (9 atoms): from 1.7 min (30 k-points, bands at 5 k-points) to 3.9 min (80 k-points, bands at 4 k-points) on 16 vCPUs (Intel Xeon), summing to 9.3 min.", "HSE06 single point, 3 runs (9 atoms): from 64 s (30 k-points) to 4.3 min (80 k-points) on 16 vCPUs (Intel Xeon), summing to 6.9 min.", "HSE06+SOC single point with band energies, 3 runs (9 atoms, 48 k-points): from 3.3 min (bands at 1 k-point) to 19 min (bands at 11 k-points) on 32 vCPUs, summing to 33 min.", "Together these used 22 vCPU-hours."]}}